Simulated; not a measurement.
{"formula": "PdCuZn6", "space_group": "R-3m", "property": "Bader charges", "method": {"name": "r²SCAN, with Bader's analysis of the density", "program": "our DFT code", "known_error": "In our tests on over 100 crystals, our DFT code's and VASP's mean charges of an element differed by 0.01 e in the median, and by about 0.3 e at most, in perchlorates, where our DFT code's match a calculation with all the electrons."}, "notes": ["Sites are numbered by element in the order of the structure's list, and are given only where an element's atoms differ by 0.05 e or more.", "A Bader charge is not an oxidation state: in a salt it's usually smaller, and in an alloy it also counts how the atoms share the space.", "Our own script averages the atoms' charges, and gives any maximum of the density on a bond between two like atoms of a non-metal or metalloid to those atoms.", "Electrons between the atoms, as in an electride, count as an atom's unless the density has a maximum there."], "structure": {"cell": {"a": 4.244, "c": 20.835}, "sites": [["Pd", "3a", 0, 0, 0], ["Cu", "3b", 0, 0, 0.5], ["Zn", "6c", 0, 0, 0.1272], ["Zn", "6c", 0, 0, 0.2512], ["Zn", "6c", 0, 0, 0.3776]], "relaxed_in": "r²SCAN", "starting_structure": "a calculated one from the Alexandria database"}, "values": {"mean_charges_e": {"Pd": -0.69, "Cu": -0.24, "Zn": 0.16}, "charges_of_unlike_sites_e": {"Zn1": 0.14, "Zn2": 0.11, "Zn3": 0.22}, "mean_basin_volumes_Å3": {"Pd": 17.5, "Cu": 13.6, "Zn": 12.9}}, "ground_state": {"method": "r²SCAN", "program": "our DFT code", "energy_above_hull_meV_per_atom": 65, "magnetic_order": "none"}, "run_times": {"this_property": ["Our DFT code, r²SCAN single point with Bader charges (8 atoms, 864 k-points): 54 s on 4 vCPUs (Intel Xeon)."]}}